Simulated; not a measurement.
{"formula": "Ni(HSeO3)2·4H2O", "space_group": "C2/c", "property": "infrared spectrum", "method": {"name": "r²SCAN+U+rVV10 (U = 2.4 eV on Ni), from the harmonic vibrations at Γ and the Born charges, with those charges from Berry phases, and with the electronic permittivity in HSE06", "program": "dft", "known_error": "In our tests of r²SCAN on 200 measured infrared and Raman lines of 41 crystals, half of the frequencies were within 1.6% and nine in ten within 7%, soft ones worst, but no intensity was compared with a measurement; none of those tests was on a magnet."}, "notes": ["In our tests HSE06's electronic permittivity was 5% below the measured one in MnO, and 7 to 25% below PBEsol+U's in four oxides.", "By symmetry, the optical modes are 33Ag + 36Bg, seen in Raman spectra alone; and 32Au + 34Bu, seen in infrared spectra alone.", "Only a few kinds of bond are examined in naming a mode's motion, so it may also stretch others.", "The lines are at their harmonic, transverse frequencies. Stability away from Γ wasn't calculated. Intensities are areas, averaged over directions and for a mole of the formula as it's written. A relative one has the largest as 100, and is null where symmetry forbids the line. Brackets give the direction of the field that is absorbed. Only the main shares of the kinetic energy are given.", "Harmonic stretches of bonds to H lie several per cent above the real ones.", "The remaining notes are on the crystal's structure and ground state.", "In our tests on oxides of divalent Mn or Ni, the gap in r²SCAN with a U was mostly too narrow, by up to 1.8 eV.", "r²SCAN+U+rVV10 can choose the wrong magnetic order, or give one to a crystal that really has none."], "caution": "Some of these results are doubtful; see the notes after them.", "structure": {"cell": {"a": 14.438, "b": 7.378, "c": 10.878, "beta": 126.67}, "sites": [["Ni", "4e", 0, 0.0315, 0.25], ["H", "8f", 0.0598, 0.3802, 0.3343], ["H", "8f", 0.0619, 0.3178, 0.8333], ["H", "8f", 0.175, 0.4315, 0.0659], ["H", "8f", 0.1812, 0.2293, 0.23], ["H", "8f", 0.2315, 0.4871, 0.9845], ["Se", "8f", 0.1346, 0.1327, 0.6087], ["O", "4e", 0, 0.3033, 0.25], ["O", "4e", 0, 0.7587, 0.25], ["O", "8f", 0.1102, 0.0421, 0.1855], ["O", "8f", 0.1408, 0.0302, 0.4762], ["O", "8f", 0.1565, 0.4689, 0.9671], ["O", "8f", 0.2138, 0.3548, 0.2433]], "relaxed_in": "r²SCAN+U+rVV10 (U = 2.4 eV on Ni)", "starting_structure": "a calculated one from the Materials Project"}, "values": {"infrared_active_lines": 66, "strongest_line_cm-1": 3190, "its_intensity_km_per_mol": 5689, "total_intensity_km_per_mol": 28160, "highest_polar_longitudinal_frequency_cm-1": 3501, "lines": [{"frequency_cm-1": 56, "symmetry": "Ag", "relative_intensity": null, "raman_active": true, "kinetic_energy": "O 57%, Se 22%, Ni 18%"}, {"frequency_cm-1": 57, "symmetry": "Bg", "relative_intensity": null, "raman_active": true, "kinetic_energy": "O 72%, Se 21%"}, {"frequency_cm-1": 57, "symmetry": "Bu (⊥ b)", "relative_intensity": 0, "raman_active": false, "kinetic_energy": "O 80%, Se 15%", "motion": "shifts H₂O groups"}, {"frequency_cm-1": 60, "symmetry": "Bg", "relative_intensity": null, "raman_active": true, "kinetic_energy": "O 63%, Se 28%"}, {"frequency_cm-1": 68, "symmetry": "Ag", "relative_intensity": null, "raman_active": true, "kinetic_energy": "Se 48%, O 43%", "motion": "shifts HSeO₃ groups"}, {"frequency_cm-1": 68, "symmetry": "Au (∥ b)", "relative_intensity": 0, "raman_active": false, "kinetic_energy": "Se 58%, O 38%", "motion": "shifts HSeO₃ groups"}, {"frequency_cm-1": 69, "symmetry": "Bu (⊥ b)", "relative_intensity": 0, "raman_active": false, "kinetic_energy": "O 77%, Se 18%"}, {"frequency_cm-1": 79, "symmetry": "Bg", "relative_intensity": null, "raman_active": true, "kinetic_energy": "O 78%", "motion": "shifts H₂O groups"}, {"frequency_cm-1": 83, "symmetry": "Ag", "relative_intensity": null, "raman_active": true, "kinetic_energy": "Se 50%, O 48%", "motion": "shifts HSeO₃ groups"}, {"frequency_cm-1": 89, "symmetry": "Bg", "relative_intensity": null, "raman_active": true, "kinetic_energy": "O 57%, Se 35%"}, {"frequency_cm-1": 102, "symmetry": "Bu (⊥ b)", "relative_intensity": 1, "raman_active": false, "kinetic_energy": "O 84%"}, {"frequency_cm-1": 108, "symmetry": "Bg", "relative_intensity": null, "raman_active": true, "kinetic_energy": "O 57%, Se 35%"}, {"frequency_cm-1": 109, "symmetry": "Ag", "relative_intensity": null, "raman_active": true, "kinetic_energy": "Se 55%, O 43%", "motion": "shifts HSeO₃ groups"}, {"frequency_cm-1": 119, "symmetry": "Au (∥ b)", "relative_intensity": 0, "raman_active": false, "kinetic_energy": "O 86%"}, {"frequency_cm-1": 123, "symmetry": "Bg", "relative_intensity": null, "raman_active": true, "kinetic_energy": "O 81%"}, {"frequency_cm-1": 123, "symmetry": "Bu (⊥ b)", "relative_intensity": 0, "raman_active": false, "kinetic_energy": "O 73%, Se 22%"}, {"frequency_cm-1": 127, "symmetry": "Au (∥ b)", "relative_intensity": 0, "raman_active": false, "kinetic_energy": "Se 62%, O 36%", "motion": "shifts HSeO₃ groups"}, {"frequency_cm-1": 129, "symmetry": "Bu (⊥ b)", "relative_intensity": 0, "raman_active": false, "kinetic_energy": "O 83%", "motion": "shifts H₂O groups"}, {"frequency_cm-1": 132, "symmetry": "Bg", "relative_intensity": null, "raman_active": true, "kinetic_energy": "O 80%, Se 16%", "motion": "shifts H₂O groups"}, {"frequency_cm-1": 142, "symmetry": "Au (∥ b)", "relative_intensity": 0, "raman_active": false, "kinetic_energy": "O 59%, Se 26%"}, {"frequency_cm-1": 145, "symmetry": "Ag", "relative_intensity": null, "raman_active": true, "kinetic_energy": "O 85%"}, {"frequency_cm-1": 161, "symmetry": "Bu (⊥ b)", "relative_intensity": 0, "raman_active": false, "kinetic_energy": "O 84%"}, {"frequency_cm-1": 163, "symmetry": "Ag", "relative_intensity": null, "raman_active": true, "kinetic_energy": "O 69%, Ni 18%", "motion": "shifts H₂O groups"}, {"frequency_cm-1": 169, "symmetry": "Au (∥ b)", "relative_intensity": 0, "raman_active": false, "kinetic_energy": "O 87%"}, {"frequency_cm-1": 174, "symmetry": "Bg", "relative_intensity": null, "raman_active": true, "kinetic_energy": "O 67%, Ni 29%"}, {"frequency_cm-1": 183, "symmetry": "Bg", "relative_intensity": null, "raman_active": true, "kinetic_energy": "O 60%, Se 17%", "motion": "shifts H₂O groups"}, {"frequency_cm-1": 191, "symmetry": "Ag", "relative_intensity": null, "raman_active": true, "kinetic_energy": "O 86%"}, {"frequency_cm-1": 192, "symmetry": "Bg", "relative_intensity": null, "raman_active": true, "kinetic_energy": "O 48%, Ni 37%"}, {"frequency_cm-1": 192, "symmetry": "Bu (⊥ b)", "relative_intensity": 0, "raman_active": false, "kinetic_energy": "O 58%, Se 27%"}, {"frequency_cm-1": 197, "symmetry": "Au (∥ b)", "relative_intensity": 1, "raman_active": false, "kinetic_energy": "O 60%, Ni 34%"}, {"frequency_cm-1": 199, "symmetry": "Bu (⊥ b)", "relative_intensity": 0, "raman_active": false, "kinetic_energy": "O 52%, Ni 30%"}, {"frequency_cm-1": 222, "symmetry": "Ag", "relative_intensity": null, "raman_active": true, "kinetic_energy": "O 61%, Ni 21%"}, {"frequency_cm-1": 226, "symmetry": "Au (∥ b)", "relative_intensity": 0, "raman_active": false, "kinetic_energy": "O 82%"}, {"frequency_cm-1": 230, "symmetry": "Bg", "relative_intensity": null, "raman_active": true, "kinetic_energy": "O 73%, Se 19%"}, {"frequency_cm-1": 236, "symmetry": "Bu (⊥ b)", "relative_intensity": 0, "raman_active": false, "kinetic_energy": "O 70%"}, {"frequency_cm-1": 237, "symmetry": "Bg", "relative_intensity": null, "raman_active": true, "kinetic_energy": "Ni 47%, O 44%"}, {"frequency_cm-1": 254, "symmetry": "Bu (⊥ b)", "relative_intensity": 0, "raman_active": false, "kinetic_energy": "Ni 52%, O 41%"}, {"frequency_cm-1": 258, "symmetry": "Bu (⊥ b)", "relative_intensity": 5, "raman_active": false, "kinetic_energy": "O 71%, Ni 21%"}, {"frequency_cm-1": 259, "symmetry": "Bg", "relative_intensity": null, "raman_active": true, "kinetic_energy": "O 83%", "motion": "shifts H₂O groups"}, {"frequency_cm-1": 262, "symmetry": "Bu (⊥ b)", "relative_intensity": 1, "raman_active": false, "kinetic_energy": "O 75%", "motion": "shifts H₂O groups"}, {"frequency_cm-1": 263, "symmetry": "Au (∥ b)", "relative_intensity": 0, "raman_active": false, "kinetic_energy": "O 82%"}, {"frequency_cm-1": 265, "symmetry": "Bg", "relative_intensity": null, "raman_active": true, "kinetic_energy": "O 81%"}, {"frequency_cm-1": 283, "symmetry": "Ag", "relative_intensity": null, "raman_active": true, "kinetic_energy": "O 86%", "motion": "turns HSeO₃ groups"}, {"frequency_cm-1": 298, "symmetry": "Ag", "relative_intensity": null, "raman_active": true, "kinetic_energy": "O 82%", "motion": "shifts H₂O groups"}, {"frequency_cm-1": 298, "symmetry": "Au (∥ b)", "relative_intensity": 0, "raman_active": false, "kinetic_energy": "O 88%"}, {"frequency_cm-1": 316, "symmetry": "Bu (⊥ b)", "relative_intensity": 4, "raman_active": false, "kinetic_energy": "O 82%", "motion": "bends HSeO₃ groups"}, {"frequency_cm-1": 353, "symmetry": "Bg", "relative_intensity": null, "raman_active": true, "kinetic_energy": "O 76%", "motion": "shifts H₂O groups"}, {"frequency_cm-1": 355, "symmetry": "Au (∥ b)", "relative_intensity": 2, "raman_active": false, "kinetic_energy": "O 88%", "motion": "bends HSeO₃ groups"}, {"frequency_cm-1": 358, "symmetry": "Ag", "relative_intensity": null, "raman_active": true, "kinetic_energy": "O 87%", "motion": "bends HSeO₃ groups"}, {"frequency_cm-1": 365, "symmetry": "Bg", "relative_intensity": null, "raman_active": true, "kinetic_energy": "O 83%", "motion": "bends HSeO₃ groups"}, {"frequency_cm-1": 374, "symmetry": "Bu (⊥ b)", "relative_intensity": 0, "raman_active": false, "kinetic_energy": "O 88%", "motion": "shifts H₂O groups"}, {"frequency_cm-1": 407, "symmetry": "Au (∥ b)", "relative_intensity": 0, "raman_active": false, "kinetic_energy": "O 91%", "motion": "stretches Ni–O"}, {"frequency_cm-1": 413, "symmetry": "Ag", "relative_intensity": null, "raman_active": true, "kinetic_energy": "O 90%", "motion": "bends HSeO₃ groups"}, {"frequency_cm-1": 440, "symmetry": "Bu (⊥ b)", "relative_intensity": 0, "raman_active": false, "kinetic_energy": "O 90%", "motion": "bends HSeO₃ groups"}, {"frequency_cm-1": 445, "symmetry": "Ag", "relative_intensity": null, "raman_active": true, "kinetic_energy": "O 89%", "motion": "shifts H₂O groups"}, {"frequency_cm-1": 447, "symmetry": "Bg", "relative_intensity": null, "raman_active": true, "kinetic_energy": "O 88%", "motion": "bends HSeO₃ groups"}, {"frequency_cm-1": 458, "symmetry": "Au (∥ b)", "relative_intensity": 0, "raman_active": false, "kinetic_energy": "O 78%", "motion": "stretches Ni–O"}, {"frequency_cm-1": 467, "symmetry": "Ag", "relative_intensity": null, "raman_active": true, "kinetic_energy": "O 67%, Ni 24%", "motion": "shifts H₂O groups"}, {"frequency_cm-1": 471, "symmetry": "Au (∥ b)", "relative_intensity": 0, "raman_active": false, "kinetic_energy": "O 80%", "motion": "shifts H₂O groups"}, {"frequency_cm-1": 485, "symmetry": "Bu (⊥ b)", "relative_intensity": 5, "raman_active": false, "kinetic_energy": "O 76%", "motion": "bends HSeO₃ groups"}, {"frequency_cm-1": 485, "symmetry": "Au (∥ b)", "relative_intensity": 1, "raman_active": false, "kinetic_energy": "O 79%", "motion": "bends HSeO₃ groups"}, {"frequency_cm-1": 488, "symmetry": "Bg", "relative_intensity": null, "raman_active": true, "kinetic_energy": "O 76%", "motion": "bends HSeO₃ groups"}, {"frequency_cm-1": 488, "symmetry": "Ag", "relative_intensity": null, "raman_active": true, "kinetic_energy": "O 85%", "motion": "bends HSeO₃ groups"}, {"frequency_cm-1": 539, "symmetry": "Bg", "relative_intensity": null, "raman_active": true, "kinetic_energy": "H 89%", "motion": "turns H₂O groups"}, {"frequency_cm-1": 541, "symmetry": "Bu (⊥ b)", "relative_intensity": 2, "raman_active": false, "kinetic_energy": "H 94%", "motion": "turns H₂O groups"}, {"frequency_cm-1": 598, "symmetry": "Bu (⊥ b)", "relative_intensity": 1, "raman_active": false, "kinetic_energy": "H 90%", "motion": "turns H₂O groups"}, {"frequency_cm-1": 599, "symmetry": "Bg", "relative_intensity": null, "raman_active": true, "kinetic_energy": "H 93%", "motion": "turns H₂O groups"}, {"frequency_cm-1": 602, "symmetry": "Ag", "relative_intensity": null, "raman_active": true, "kinetic_energy": "H 96%", "motion": "turns H₂O groups"}, {"frequency_cm-1": 608, "symmetry": "Au (∥ b)", "relative_intensity": 0, "raman_active": false, "kinetic_energy": "H 95%", "motion": "turns H₂O groups"}, {"frequency_cm-1": 625, "symmetry": "Au (∥ b)", "relative_intensity": 0, "raman_active": false, "kinetic_energy": "O 67%, H 21%", "motion": "stretches Se–O"}, {"frequency_cm-1": 632, "symmetry": "Bu (⊥ b)", "relative_intensity": 5, "raman_active": false, "kinetic_energy": "O 69%, H 19%", "motion": "stretches Se–O"}, {"frequency_cm-1": 638, "symmetry": "Ag", "relative_intensity": null, "raman_active": true, "kinetic_energy": "O 74%", "motion": "stretches Se–O"}, {"frequency_cm-1": 641, "symmetry": "Bg", "relative_intensity": null, "raman_active": true, "kinetic_energy": "O 74%", "motion": "stretches Se–O"}, {"frequency_cm-1": 654, "symmetry": "Ag", "relative_intensity": null, "raman_active": true, "kinetic_energy": "H 89%", "motion": "turns H₂O groups"}, {"frequency_cm-1": 662, "symmetry": "Au (∥ b)", "relative_intensity": 0, "raman_active": false, "kinetic_energy": "H 81%, O 15%", "motion": "turns H₂O groups"}, {"frequency_cm-1": 701, "symmetry": "Bg", "relative_intensity": null, "raman_active": true, "kinetic_energy": "H 88%", "motion": "turns H₂O groups"}, {"frequency_cm-1": 716, "symmetry": "Bu (⊥ b)", "relative_intensity": 3, "raman_active": false, "kinetic_energy": "H 84%", "motion": "turns H₂O groups"}, {"frequency_cm-1": 729, "symmetry": "Au (∥ b)", "relative_intensity": 5, "raman_active": false, "kinetic_energy": "H 90%", "motion": "turns H₂O groups"}, {"frequency_cm-1": 747, "symmetry": "Ag", "relative_intensity": null, "raman_active": true, "kinetic_energy": "O 80%, Se 18%", "motion": "stretches Se–O antisymmetrically"}, {"frequency_cm-1": 751, "symmetry": "Bu (⊥ b)", "relative_intensity": 13, "raman_active": false, "kinetic_energy": "O 68%, H 16%, Se 16%", "motion": "stretches Se–O antisymmetrically"}, {"frequency_cm-1": 761, "symmetry": "Ag", "relative_intensity": null, "raman_active": true, "kinetic_energy": "H 92%", "motion": "turns H₂O groups"}, {"frequency_cm-1": 766, "symmetry": "Bg", "relative_intensity": null, "raman_active": true, "kinetic_energy": "O 54%, H 33%", "motion": "stretches Se–O antisymmetrically"}, {"frequency_cm-1": 792, "symmetry": "Bu (⊥ b)", "relative_intensity": 2, "raman_active": false, "kinetic_energy": "H 77%, O 21%", "motion": "turns H₂O groups"}, {"frequency_cm-1": 793, "symmetry": "Bg", "relative_intensity": null, "raman_active": true, "kinetic_energy": "H 71%, O 25%", "motion": "turns H₂O groups"}, {"frequency_cm-1": 794, "symmetry": "Au (∥ b)", "relative_intensity": 4, "raman_active": false, "kinetic_energy": "O 78%", "motion": "stretches Se–O"}, {"frequency_cm-1": 806, "symmetry": "Bu (⊥ b)", "relative_intensity": 11, "raman_active": false, "kinetic_energy": "H 91%", "motion": "turns H₂O groups"}, {"frequency_cm-1": 827, "symmetry": "Bg", "relative_intensity": null, "raman_active": true, "kinetic_energy": "O 78%", "motion": "stretches Se–O symmetrically"}, {"frequency_cm-1": 828, "symmetry": "Au (∥ b)", "relative_intensity": 0, "raman_active": false, "kinetic_energy": "H 59%, O 34%", "motion": "turns H₂O groups"}, {"frequency_cm-1": 831, "symmetry": "Ag", "relative_intensity": null, "raman_active": true, "kinetic_energy": "O 85%", "motion": "stretches Se–O symmetrically"}, {"frequency_cm-1": 833, "symmetry": "Ag", "relative_intensity": null, "raman_active": true, "kinetic_energy": "H 92%", "motion": "turns H₂O groups"}, {"frequency_cm-1": 837, "symmetry": "Au (∥ b)", "relative_intensity": 5, "raman_active": false, "kinetic_energy": "O 54%, H 40%", "motion": "stretches Se–O"}, {"frequency_cm-1": 840, "symmetry": "Bu (⊥ b)", "relative_intensity": 7, "raman_active": false, "kinetic_energy": "H 65%, O 31%", "motion": "turns H₂O groups"}, {"frequency_cm-1": 849, "symmetry": "Bu (⊥ b)", "relative_intensity": 1, "raman_active": false, "kinetic_energy": "H 50%, O 44%"}, {"frequency_cm-1": 852, "symmetry": "Bg", "relative_intensity": null, "raman_active": true, "kinetic_energy": "H 92%", "motion": "turns H₂O groups"}, {"frequency_cm-1": 866, "symmetry": "Bg", "relative_intensity": null, "raman_active": true, "kinetic_energy": "H 93%", "motion": "turns H₂O groups"}, {"frequency_cm-1": 880, "symmetry": "Bu (⊥ b)", "relative_intensity": 2, "raman_active": false, "kinetic_energy": "H 88%", "motion": "turns H₂O groups"}, {"frequency_cm-1": 882, "symmetry": "Au (∥ b)", "relative_intensity": 0, "raman_active": false, "kinetic_energy": "H 90%"}, {"frequency_cm-1": 889, "symmetry": "Bg", "relative_intensity": null, "raman_active": true, "kinetic_energy": "H 90%", "motion": "turns H₂O groups"}, {"frequency_cm-1": 916, "symmetry": "Ag", "relative_intensity": null, "raman_active": true, "kinetic_energy": "H 95%"}, {"frequency_cm-1": 927, "symmetry": "Ag", "relative_intensity": null, "raman_active": true, "kinetic_energy": "H 97%", "motion": "turns H₂O groups"}, {"frequency_cm-1": 927, "symmetry": "Bu (⊥ b)", "relative_intensity": 0, "raman_active": false, "kinetic_energy": "H 95%", "motion": "turns H₂O groups"}, {"frequency_cm-1": 930, "symmetry": "Bg", "relative_intensity": null, "raman_active": true, "kinetic_energy": "H 91%", "motion": "turns H₂O groups"}, {"frequency_cm-1": 939, "symmetry": "Au (∥ b)", "relative_intensity": 0, "raman_active": false, "kinetic_energy": "H 98%", "motion": "turns H₂O groups"}, {"frequency_cm-1": 1216, "symmetry": "Bu (⊥ b)", "relative_intensity": 6, "raman_active": false, "kinetic_energy": "H 94%", "motion": "bends HSeO₃ groups"}, {"frequency_cm-1": 1225, "symmetry": "Bg", "relative_intensity": null, "raman_active": true, "kinetic_energy": "H 93%", "motion": "bends HSeO₃ groups"}, {"frequency_cm-1": 1231, "symmetry": "Ag", "relative_intensity": null, "raman_active": true, "kinetic_energy": "H 95%", "motion": "bends HSeO₃ groups"}, {"frequency_cm-1": 1234, "symmetry": "Au (∥ b)", "relative_intensity": 1, "raman_active": false, "kinetic_energy": "H 94%", "motion": "bends HSeO₃ groups"}, {"frequency_cm-1": 1625, "symmetry": "Au (∥ b)", "relative_intensity": 5, "raman_active": false, "kinetic_energy": "H 93%", "motion": "bends H₂O groups"}, {"frequency_cm-1": 1627, "symmetry": "Ag", "relative_intensity": null, "raman_active": true, "kinetic_energy": "H 93%", "motion": "bends H₂O groups"}, {"frequency_cm-1": 1654, "symmetry": "Au (∥ b)", "relative_intensity": 0, "raman_active": false, "kinetic_energy": "H 93%", "motion": "bends H₂O groups"}, {"frequency_cm-1": 1654, "symmetry": "Ag", "relative_intensity": null, "raman_active": true, "kinetic_energy": "H 93%", "motion": "bends H₂O groups"}, {"frequency_cm-1": 1667, "symmetry": "Bu (⊥ b)", "relative_intensity": 3, "raman_active": false, "kinetic_energy": "H 94%", "motion": "bends H₂O groups"}, {"frequency_cm-1": 1668, "symmetry": "Bg", "relative_intensity": null, "raman_active": true, "kinetic_energy": "H 94%", "motion": "bends H₂O groups"}, {"frequency_cm-1": 1731, "symmetry": "Ag", "relative_intensity": null, "raman_active": true, "kinetic_energy": "H 94%", "motion": "bends H₂O groups"}, {"frequency_cm-1": 1735, "symmetry": "Au (∥ b)", "relative_intensity": 0, "raman_active": false, "kinetic_energy": "H 94%", "motion": "bends H₂O groups"}, {"frequency_cm-1": 2864, "symmetry": "Ag", "relative_intensity": null, "raman_active": true, "kinetic_energy": "H 93%", "motion": "stretches O–H"}, {"frequency_cm-1": 2864, "symmetry": "Au (∥ b)", "relative_intensity": 98, "raman_active": false, "kinetic_energy": "H 93%", "motion": "stretches O–H"}, {"frequency_cm-1": 2923, "symmetry": "Bu (⊥ b)", "relative_intensity": 28, "raman_active": false, "kinetic_energy": "H 93%", "motion": "stretches O–H"}, {"frequency_cm-1": 2931, "symmetry": "Bg", "relative_intensity": null, "raman_active": true, "kinetic_energy": "H 93%", "motion": "stretches O–H"}, {"frequency_cm-1": 3187, "symmetry": "Bg", "relative_intensity": null, "raman_active": true, "kinetic_energy": "H 94%", "motion": "stretches O–H"}, {"frequency_cm-1": 3190, "symmetry": "Bu (⊥ b)", "relative_intensity": 100, "raman_active": false, "kinetic_energy": "H 94%", "motion": "stretches O–H"}, {"frequency_cm-1": 3190, "symmetry": "Ag", "relative_intensity": null, "raman_active": true, "kinetic_energy": "H 95%", "motion": "stretches O–H"}, {"frequency_cm-1": 3208, "symmetry": "Au (∥ b)", "relative_intensity": 12, "raman_active": false, "kinetic_energy": "H 95%", "motion": "stretches O–H"}, {"frequency_cm-1": 3278, "symmetry": "Ag", "relative_intensity": null, "raman_active": true, "kinetic_energy": "H 96%", "motion": "stretches O–H symmetrically"}, {"frequency_cm-1": 3283, "symmetry": "Au (∥ b)", "relative_intensity": 31, "raman_active": false, "kinetic_energy": "H 96%", "motion": "stretches O–H symmetrically"}, {"frequency_cm-1": 3286, "symmetry": "Bu (⊥ b)", "relative_intensity": 12, "raman_active": false, "kinetic_energy": "H 91%", "motion": "stretches O–H antisymmetrically"}, {"frequency_cm-1": 3288, "symmetry": "Bg", "relative_intensity": null, "raman_active": true, "kinetic_energy": "H 91%", "motion": "stretches O–H antisymmetrically"}, {"frequency_cm-1": 3370, "symmetry": "Ag", "relative_intensity": null, "raman_active": true, "kinetic_energy": "H 95%", "motion": "stretches O–H"}, {"frequency_cm-1": 3385, "symmetry": "Au (∥ b)", "relative_intensity": 10, "raman_active": false, "kinetic_energy": "H 95%", "motion": "stretches O–H"}, {"frequency_cm-1": 3387, "symmetry": "Bu (⊥ b)", "relative_intensity": 96, "raman_active": false, "kinetic_energy": "H 92%", "motion": "stretches O–H antisymmetrically"}, {"frequency_cm-1": 3391, "symmetry": "Bg", "relative_intensity": null, "raman_active": true, "kinetic_energy": "H 92%", "motion": "stretches O–H antisymmetrically"}, {"frequency_cm-1": 3473, "symmetry": "Au (∥ b)", "relative_intensity": 0, "raman_active": false, "kinetic_energy": "H 95%", "motion": "stretches O–H"}, {"frequency_cm-1": 3473, "symmetry": "Ag", "relative_intensity": null, "raman_active": true, "kinetic_energy": "H 95%", "motion": "stretches O–H"}, {"frequency_cm-1": 3497, "symmetry": "Bu (⊥ b)", "relative_intensity": 4, "raman_active": false, "kinetic_energy": "H 94%", "motion": "stretches O–H"}, {"frequency_cm-1": 3517, "symmetry": "Bg", "relative_intensity": null, "raman_active": true, "kinetic_energy": "H 94%", "motion": "stretches O–H"}]}, "ground_state": {"method": "r²SCAN+U+rVV10", "program": "dft", "energy_above_hull_meV_per_atom": 2, "magnetic_order": "antiferromagnetic"}, "notes_on_the_results": {"notes": ["The second strongest line, at 2864 cm⁻¹, is 98% as strong as the strongest, so a small error could make them change places.", "The Born charges, as means over directions and each element's atoms, are 2.14 for Ni, 0.67 for H, 2.41 for Se and −1.37 for O. A line's dipole needn't follow from the mean Born charges, since their principal values run from 1.76 to 2.69 for Ni, from 0.17 to 1.99 for H, from 1.28 to 3.12 for Se and from −2.45 to −0.61 for O."]}, "run_times": {"this_property": ["r²SCAN+U+rVV10 finite-difference Γ-point phonons with their ground state (46 atoms, 24 k-points, spin-polarised): 40 min on 16 vCPUs (AMD EPYC).", "r²SCAN+U+rVV10 single point with Berry-phase polarisation, 70 runs (46 atoms, 3×3×3 k-mesh, spin-polarised): 15 to 64 s each on 16 vCPUs, summing to 37 min.", "HSE06 single point (46 atoms, 9 k-points, spin-polarised): 81 s on 16 vCPUs (AMD EPYC).", "HSE06 DFPT permittivity and Born charges with their ground state (46 atoms, 9 k-points, further k-points of its own for the field's response, spin-polarised): 4.4 min on 32 vCPUs (AMD EPYC).", "Together these used 23 vCPU-hours."]}}